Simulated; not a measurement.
{"series": "Co in place of Al at the grain boundaries of NiAl (CsCl type)", "what_changes": "the boundary", "about": "These values are gathered from the members' own records, and the series may have further members that aren't given here. A pair of members is compared in the methods that have both. The methods disagree on it if two put it in opposite orders, each by more than any stated margin, and it's otherwise too close to tell if one is within that margin. Signs are counted likewise. A percentage is null where the mean size is within the margin. Agreement between methods doesn't show that they're right.", "quantities": [{"quantity": "segregation energy, in eV: the guest's lowest form at the boundary less its lowest in the bulk, so negative where it's bound", "methods_and_checks": ["r²SCAN relaxations, from a learned potential's search, with the other methods as single points on those structures, scaled to their own lattices. They're at 0 K, with one guest in a small periodic cell. A guest is kept to its named sort of site, in the bulk too, though it may prefer another. In our tests on 6 cases in conducting compounds, twice the area moved the lowest segregation energy by 0.03 eV on average (3% of the mean size, and at most 0.05 eV), and the change in the work of separation by 0.02 eV on average (2% of the mean size, and at most 0.03 eV). Harder searches on other potentials found a form over 0.05 eV lower, in the bulk or at the boundary, in 1 of 20 random cases, and on the faces in 1 of 20. The wider cells were of NiAl, RuAl and TiN, the searches were in those, ZrN and TaN, and neither had a silicide or an antisite. Too few measurements could be compared to pass or fail our segregation energies in conducting compounds. Against the only one, a loosely measured free energy in NiAl, r²SCAN bound the guest too strongly, by 438% of the measured size."], "members": [{"member": "Σ3 (112)[1-10] symmetric tilt boundary", "note": "In r²SCAN, at the boundary, the final single point has forces of up to 0.35 eV/Å, so the form may lie somewhat lower.", "PBEsol": -0.38, "RPBE": -0.37}, {"member": "Σ3 (111)[1-10] symmetric tilt boundary", "r²SCAN": -0.07, "PBEsol": -0.07, "RPBE": -0.04}, {"member": "Σ7 (321)[-111] symmetric tilt boundary"}, {"member": "Σ5 (210)[001] symmetric tilt boundary", "PBEsol": -0.35, "RPBE": -0.39}, {"member": "Σ9 (221)[1-10] symmetric tilt boundary", "r²SCAN": -0.21, "RPBE": -0.28}, {"member": "Σ5 (310)[001] symmetric tilt boundary", "PBEsol": -0.42, "RPBE": -0.42}]}, {"quantity": "change in the ideal work of separation, in eV for each guest, when the boundary is parted into two free faces, with the guest in its lowest form on or just under either face", "methods_and_checks": ["r²SCAN relaxations, from a learned potential's search, with the other methods as single points on those structures, scaled to their own lattices. They're at 0 K, with one guest in a small periodic cell. A guest is kept to its named sort of site, in the bulk too, though it may prefer another. In our tests on 6 cases in conducting compounds, twice the area moved the lowest segregation energy by 0.03 eV on average (3% of the mean size, and at most 0.05 eV), and the change in the work of separation by 0.02 eV on average (2% of the mean size, and at most 0.03 eV). Harder searches on other potentials found a form over 0.05 eV lower, in the bulk or at the boundary, in 1 of 20 random cases, and on the faces in 1 of 20. The wider cells were of NiAl, RuAl and TiN, the searches were in those, ZrN and TaN, and neither had a silicide or an antisite. Too few measurements could be compared to pass or fail our changes to cohesion in conducting compounds. r²SCAN had the right sign for 0 of 2 guests that mechanical tests find to strengthen NiAl's boundaries, or for 2 of 2 with the guest left where the cut finds it. No other compound was checked."], "members": [{"member": "Σ3 (112)[1-10] symmetric tilt boundary", "note": "In r²SCAN, at the boundary, the final single point has forces of up to 0.35 eV/Å, so the form may lie somewhat lower. ", "r²SCAN": 0.25, "PBEsol": 0.33}, {"member": "Σ3 (111)[1-10] symmetric tilt boundary", "note": "So its faces are metastable, and the value of a guest that disturbs them is unsure by up to about 0.7 eV.", "r²SCAN": -0.04, "PBEsol": -0.2, "RPBE": -0.21}, {"member": "Σ7 (321)[-111] symmetric tilt boundary"}, {"member": "Σ5 (210)[001] symmetric tilt boundary", "note": "In r²SCAN, on the faces, the cell without the guest is magnetic, which may be an artefact.", "r²SCAN": 0.23}, {"member": "Σ9 (221)[1-10] symmetric tilt boundary", "r²SCAN": -0.04, "PBEsol": 0.07, "RPBE": -0.02}, {"member": "Σ5 (310)[001] symmetric tilt boundary", "note": "In r²SCAN, on the faces, the cell without the guest is magnetic, which may be an artefact.", "r²SCAN": 0.28, "PBEsol": 0.62}]}]}